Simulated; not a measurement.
{"formula": "C7H7N3O2S", "space_group": "P-1", "property": "band gap under pressure", "method": {"name": "r²SCAN+rVV10, from cells of slightly less and more volume with the shape and atoms relaxed, at 0 K", "program": "dft", "known_error": "In our tests of r²SCAN on nine mostly stiff crystals without moments, the gap's dE/d ln V was on average 1.0 eV from the measured one and its dE/dP 7 meV per GPa, though a soft crystal's error per GPa can be many times that."}, "notes": ["Its molecules, chains or layers are only weakly bound to one another, so the modulus, and any slope per GPa, is rough."], "caution": "The crystal's structure or ground state is in some doubt; see the notes after the results.", "structure": {"cell": {"a": 7.244, "b": 8.528, "c": 7.662, "alpha": 72.07, "beta": 71.05, "gamma": 68.16}, "sites": [["C", "2i", 0.1801, 0.233, 0.2247], ["C", "2i", 0.2157, 0.261, 0.0281], ["C", "2i", 0.1925, 0.3517, 0.3052], ["C", "2i", 0.2549, 0.4142, 0.9127], ["C", "2i", 0.236, 0.501, 0.1883], ["C", "2i", 0.2644, 0.5344, -0.007], ["C", "2i", 0.2925, 0.095, 0.7846], ["H", "2i", 0.0981, 0.0706, 0.0435], ["H", "2i", 0.146, 0.1163, 0.3138], ["H", "2i", 0.1708, 0.3285, 0.4563], ["H", "2i", 0.2726, 0.4413, 0.7615], ["H", "2i", 0.2912, 0.6546, 0.9068], ["H", "2i", 0.4678, 0.8905, 0.4426], ["H", "2i", 0.5306, 0.1903, 0.7395], ["O", "2i", 0.2525, 0.5861, 0.4396], ["O", "2i", 0.2898, 0.7568, 0.1635], ["N", "2i", 0.1971, 0.1376, 0.9562], ["N", "2i", 0.2592, 0.6218, 0.2697], ["N", "2i", 0.4549, 0.1466, 0.6825], ["S", "2i", 0.2014, 0.9784, 0.7081]], "relaxed_in": "r²SCAN+rVV10", "starting_structure": "a measured one from the Crystallography Open Database"}, "values": {"gap_slope_with_pressure_meV_per_GPa": -88.6, "gap_slope_with_log_volume_eV": 1.05, "least_direct_gap_slope_with_log_volume_eV": 1.01, "hydrostatic_bulk_modulus_GPa": 11.9}, "ground_state": {"method": "r²SCAN+rVV10", "program": "dft", "energy_above_hull_meV_per_atom": 325, "band_gap_eV": 1.87, "magnetic_order": "none"}, "notes_on_the_results": {"notes": ["With 2% less and more volume (steps of 0.02 in ln V), and the shape and atoms relaxed, the pressure changes by +0.26 and −0.22 GPa, which is a bulk modulus of 11.9 GPa. Each 1% of volume changes a by 0.78%, b by −0.14% and c by 0.51%, and the angles too.", "The r²SCAN+rVV10 gap changes by −21 meV when squeezed and by +21 meV when stretched, so dE/d ln V is 1.05 eV and dE/dP is −88.6 meV per GPa.", "The least direct gap changes by −19 meV when squeezed and by +22 meV when stretched, so its dE/d ln V is 1.01 eV and its dE/dP is −84.8 meV per GPa.", "The remaining notes are on the crystal's structure and ground state.", "Its volume ends 9% smaller and its cell's a ends 11% shorter than in the measured structure from which it began. The calculation leaves out thermal and zero-point expansion.", "In our tests on crystals of molecules, so narrow a gap in r²SCAN+rVV10 was typically 25 to 40% narrower than HSE06's, which may itself be too narrow."]}, "run_times": {"this_property": ["r²SCAN+rVV10 relaxation in a fixed cell, 11 runs (40 atoms, 100 k-points): from 29 s (1 step) to 98 s (7 steps) on 16 vCPUs (Intel Xeon), summing to 10 min.", "r²SCAN+rVV10 single point with band energies, 3 runs (40 atoms, bands at 53 k-points): from 13 s (3×3×3 k-mesh) to 19 s (36 k-points) on 16 vCPUs (Intel Xeon), summing to 49 s.", "Together these used 2.9 vCPU-hours."]}}